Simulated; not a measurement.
{"formula": "Ti2PdIn", "space_group": "P2_1/m", "property": "plasma frequency and Fermi velocity", "method": {"name": "r²SCAN", "program": "The DFT code and BoltzTraP2 26.3.1", "known_error": "In our tests on 28 metals, its plasma frequencies missed the measured ones by 13% in the median and were mostly too high, most of all in the magnets Fe and FeSn, at 1.7 and 2.6 times the measured."}, "notes": ["BoltzTraP2 interpolated the bands from 561 irreducible k-points. The sums over the Fermi surface are at 300 K, without spin–orbit coupling. The plasma frequency is Drude's, unscreened. All electrons are taken to have one mean free path λ, which isn't calculated. Correlations that make electrons heavier are left out.", "These are the figures of the magnetic order that is given, and can change much with that order.", "The remaining notes are on the crystal's structure and ground state.", "r²SCAN can give a metal moments that are too large, or that the real one lacks, and can choose the wrong order."], "caution": "The crystal's structure or ground state is in some doubt; see the notes after the results.", "structure": {"cell": {"a": 5.144, "b": 4.648, "c": 5.798, "beta": 91.16}, "sites": [["Ti", "2e", 0.1552, 0.25, 0.4939], ["Ti", "2e", 0.1585, 0.25, 0.9877], ["Pd", "2e", 0.6636, 0.25, 0.2483], ["In", "2e", 0.6513, 0.25, 0.748]], "relaxed_in": "r²SCAN", "starting_structure": "a calculated one from the Alexandria database"}, "values": {"plasma_frequency_eV": 3.22, "rms_fermi_velocity_1e5_m_per_s": 3.57, "resistivity_times_mean_free_path_1e-16_ohm_m2": 18.1, "lowest_plasma_frequency_eV": 2.06, "highest_plasma_frequency_eV": 4.4, "resistivity_times_mean_free_path_along_best_axis_1e-16_ohm_m2": 10.3, "resistivity_times_mean_free_path_along_worst_axis_1e-16_ohm_m2": 39.3}, "ground_state": {"method": "r²SCAN", "program": "dft", "energy_above_hull_meV_per_atom": 0, "magnetic_order": "antiferromagnetic", "kind_of_order_is_decided_in_this_method": false}, "notes_on_the_results": {"notes": ["The plasma frequency is 4.40 eV along c, 2.73 along b and 2.06 along a, with a root mean square of 3.22. On their own k-mesh, these sums have 0.54 states per eV and atom at the Fermi level.", "The resistivity times λ is 10.3 × 10⁻¹⁶ Ω m² along c, 23.1 along b and 39.3 along a, with a harmonic mean of 18.1.", "The remaining notes are on the crystal's structure and ground state.", "The magnetic order is undecided, since the lowest states are too close to rank with confidence."]}, "run_times": {"this_property": ["r²SCAN single point with band energies, 6 runs (16 atoms, 360 k-points, spin-polarised): from 40 s (bands at 86 k-points) to 91 s (bands at 320 k-points) on 16 vCPUs (AMD EPYC), summing to 7.5 min.", "BoltzTraP2, band interpolation and Boltzmann transport, 3 runs (16 atoms, 20 bands): from 4 s (86 irreducible k-points) to 4 s (561 irreducible k-points) on 4 vCPUs (AMD EPYC), summing to 12 s.", "Together these used 2.0 vCPU-hours."]}}